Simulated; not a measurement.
{"material": "IrSn on 4H-SiC(000-1)", "family": "contacts to silicon carbide", "design": {"semiconductor": "4H-SiC", "face": "(000-1)", "contact": "IrSn"}, "name": "IrSn on 4H-SiC(000-1)", "semiconductor": "4H-SiC", "semiconductor_face": "(000-1)", "contact": "IrSn", "contact_structure": "relaxed from COD 1522618", "contact_space_group": "P6_3/mmc", "spin": "none, so any magnetic order is left out", "terminating_element": null, "segregated_element": null, "method": "Periodic cells of alternating semiconductor and contact, each with two interfaces and its own orientation of the contact, which takes the strain. The learned potential PET-MAD chose each cell's endings and arrangement. Our DFT code then relaxed all but the semiconductor's middle in r²SCAN (PAW, 480 eV). A barrier joins r²SCAN's Fermi level to the bulk's HSE06 band edges through the electrostatic potential in that middle, with spin–orbit coupling in the valence edge. It is the named face's, and the interface energy is the mean of that face's and the opposite one's. The interface energy is against the bulk semiconductor and the strained contact, whose strain energy is the learned potential's, at the chemical potentials given, which are in the middle of any range that is left free, and against the pure element for any added atoms. That with no reservoir has each cell at the potentials that favour it least, of those that the two crystals allow. A relaxation has settled once its forces are under 0.12 eV/Å and the next step promises under 0.03 eV, or once they are under 0.35 eV/Å and two steps have gained under 0.03 eV.", "check_against_measurements": {"summary": "This method failed its comparison with measurements on such contacts. Against 8 published barriers of cleanly laid or reacted contacts on bare 6H-SiC, it was 0.39 eV off (root mean square), and 0.18 eV too high on average. Seven more, on oxygen-covered 3C-SiC, were 0.71 eV too low. Over all 15, the difference between two contacts was 0.51 eV off, which is worse than the 0.41 eV of predicting none, and had the right sign in only 12 of 23 pairs that differ by 0.2 eV or more. Most compounds, and interface energies, are unchecked. The calculated gaps are 0.11 to 0.14 eV under the measured ones in Hara's thesis (Kyoto University). So these values are this method's, and aren't known to be a real contact's.", "properties": {}}, "notes": ["with one cell, the barrier is that of the arrangement found, and another search could give a different one", "on this polar face the barrier is rough, as the potential's slope in the semiconductor's middle is followed in a straight line to the face", "every interface is clean and at 0 K; the search lets the outer 3 to 4 Å of each crystal mix, which for a reactive metal can take up most or all of the contact, as that may be only 11 Å thick", "the search is short and can miss the lowest arrangement, and the barriers have no image lowering or band bending", "the k-mesh is shifted to leave out the zone's centre, so states at a band's very edge aren't sampled; a negative barrier means that the Fermi level lies in the band, and its size is rough", "VASP supplied the band edges' small steps from the k-mesh to the true extrema, and the spin–orbit shift", "the search could add or remove outer atoms, so the element that meets the contact needn't be the one that usually ends this face"], "electron_barrier_eV": 1.46, "hole_barrier_eV": 1.68, "hse06_band_gap_eV": 3.14, "interface_energy_J_per_m2": 1.13, "interface_energy_with_no_reservoir_J_per_m2": 1.65, "values_are": "means over the cells", "cells_without_a_result": 0, "barrier_standard_error_eV": 0.27, "barrier_standard_error_is": "from the 0.27 eV by which such a contact's cells usually scatter", "chemical_potentials_against_the_elements_eV": {"Si": -0.36, "C": -0.36, "Ir": -0.32, "Sn": -0.32}, "cells": [{"contact_face": "(0001)", "contact_strains_percent": [2.0, 2.0], "area_angstrom2": 57.4, "formula": "C56Ir20Si63Sn16", "electron_barrier_eV": 1.46, "hole_barrier_eV": 1.68, "interface_energy_J_per_m2": 1.13, "rough_electron_barrier_at_the_opposite_face_eV": 1.43, "k_mesh": [4, 4, 1], "largest_force_eV_per_angstrom": 0.11, "relaxation_settled": true, "thickest_mixed_layer_angstrom": 0.0, "contact_atoms": 36, "contact_atoms_over_3.6_angstrom_from_the_semiconductors": 20, "structure_from_the_learned_potential": {"lattice_angstrom": [[6.152, 5.327, 0.0], [-7.689, 2.664, 0.0], [-0.107, -2.566, 34.299]], "species": ["Ir", "Ir", "Ir", "Ir", "Sn", "Sn", "Sn", "Sn", "Ir", "Ir", "Ir", "Si", "Si", "Si", "Si", "Si", "Si", "Si", "C", "C", "C", "C", "C", "C", "C", "Si", "Si", "Si", "Si", "Si", "Si", "Si", "C", "C", "C", "C", "C", "C", "C", "Si", "Si", "Si", "Si", "Si", "Si", "Si", "C", "C", "C", "C", "C", "C", "C", "Si", "Si", "Si", "Si", "Si", "Si", "Si", "C", "C", "C", "C", "C", "C", "C", "Si", "Si", "Si", "Si", "Si", "Si", "Si", "C", "C", "C", "C", "C", "C", "C", "Si", "Si", "Si", "Si", "Si", "Si", "Si", "C", "C", "C", "C", "C", "C", "C", "Si", "Si", "Si", "Si", "Si", "Si", "Si", "C", "C", "C", "C", "C", "C", "C", "Si", "Si", "Si", "Si", "Si", "Si", "Si", "C", "C", "C", "C", "C", "C", "C", "Si", "Si", "Si", "Si", "Si", "Si", "Si", "Ir", "Ir", "Ir", "Ir", "Ir", "Sn", "Sn", "Sn", "Sn", "Ir", "Ir", "Ir", "Ir", "Sn", "Sn", "Sn", "Sn", "Ir", "Ir", "Ir", "Ir", "Sn", "Sn", "Sn", "Sn"], "cartesian_positions_angstrom": [[-6.112, 3.653, -14.736], [0.574, 4.918, -14.718], [-2.959, 6.122, -14.636], [-2.195, 2.245, -14.591], [2.952, 5.251, -13.674], [-3.897, 3.941, -13.332], [0.131, 2.746, -13.322], [-0.725, 6.848, -13.36], [-1.529, 4.6, -12.382], [-1.549, 0.98, -11.953], [-6.155, 3.623, -11.904], [-2.942, 5.264, -10.471], [-0.14, 5.256, -10.468], [-1.549, 2.829, -10.484], [3.094, 5.354, -10.395], [-4.628, 2.663, -10.352], [1.55, 2.68, -10.31], [-1.564, 7.962, -10.301], [1.487, 6.176, -9.895], [3.133, 3.548, -9.882], [-3.108, 3.537, -9.727], [-1.541, 0.918, -9.727], [0.02, 3.545, -9.717], [-1.54, 6.225, -9.682], [-6.166, 3.548, -9.674], [1.522, 6.203, -7.925], [3.102, 3.558, -7.918], [-3.083, 3.55, -7.858], [-1.54, 0.913, -7.87], [0.001, 3.55, -7.852], [-1.539, 6.221, -7.83], [-6.152, 3.559, -7.817], [1.553, 4.438, -7.283], [-3.096, 1.769, -7.27], [4.61, 4.457, -7.254], [-4.611, 4.458, -7.252], [0.011, 7.101, -7.245], [-1.541, 4.437, -7.239], [-0.005, 1.778, -7.229], [-0.003, 1.778, -5.339], [1.546, 4.442, -5.366], [-4.611, 4.45, -5.349], [4.611, 4.445, -5.353], [-3.084, 1.773, -5.361], [-1.538, 4.439, -5.347], [0.008, 7.1, -5.346], [-6.149, 3.553, -4.723], [3.077, 3.556, -4.722], [-3.078, 3.55, -4.726], [-1.538, 6.219, -4.724], [-1.542, 0.891, -4.722], [0.005, 3.556, -4.725], [1.539, 6.212, -4.722], [-6.152, 3.552, -2.832], [3.076, 3.552, -2.832], [-3.076, 3.552, -2.832], [-1.538, 6.215, -2.832], [-1.538, 0.888, -2.832], [0.0, 3.552, -2.832], [1.538, 6.215, -2.832], [-4.614, 2.664, -2.209], [-3.076, 5.327, -2.209], [-1.538, 2.664, -2.209], [0.0, 5.327, -2.209], [0.0, 0.0, -2.209], [1.538, 2.664, -2.209], [3.076, 5.327, -2.209], [-4.614, 2.664, -0.315], [-3.076, 5.327, -0.315], [-1.538, 2.664, -0.315], [0.0, 5.327, -0.315], [0.0, 0.0, -0.315], [1.538, 2.664, -0.315], [3.076, 5.327, -0.315], [-6.152, 3.552, 0.315], [3.076, 3.552, 0.315], [-3.076, 3.552, 0.315], [-1.538, 6.215, 0.315], [-1.538, 0.888, 0.315], [0.0, 3.552, 0.315], [1.538, 6.215, 0.315], [-6.152, 3.552, 2.203], [3.076, 3.552, 2.203], [-3.076, 3.552, 2.203], [-1.538, 6.215, 2.203], [-1.538, 0.888, 2.203], [0.0, 3.552, 2.203], [1.538, 6.215, 2.203], [0.0, 1.776, 2.826], [1.538, 4.44, 2.826], [-4.614, 4.44, 2.826], [4.614, 4.44, 2.826], [-3.076, 1.776, 2.826], [-1.538, 4.44, 2.826], [0.0, 7.103, 2.826], [0.007, 1.769, 4.719], [1.537, 4.439, 4.708], [-4.606, 4.432, 4.729], [4.61, 4.447, 4.716], [-3.071, 1.785, 4.726], [-1.549, 4.436, 4.723], [-0.005, 7.104, 4.717], [-6.14, 3.547, 5.374], [3.078, 3.547, 5.339], [-3.075, 3.55, 5.411], [-1.555, 6.213, 5.349], [-1.532, 0.898, 5.367], [-0.005, 3.544, 5.326], [1.538, 6.222, 5.321], [1.533, 6.222, 7.192], [-0.014, 3.548, 7.195], [3.073, 3.555, 7.218], [-1.559, 6.204, 7.234], [-1.535, 0.9, 7.269], [-6.12, 3.544, 7.278], [-3.082, 3.54, 7.344], [-0.008, 5.334, 7.761], [3.067, 5.317, 7.796], [-7.673, 2.651, 7.83], [1.534, 2.68, 7.837], [-1.516, 2.669, 7.945], [-3.105, 5.343, 7.947], [-4.616, 2.623, 7.957], [0.154, 5.124, 9.601], [2.804, 5.392, 9.652], [-1.448, 7.926, 9.666], [1.354, 3.059, 9.664], [-3.27, 5.442, 9.86], [-1.286, 2.917, 9.863], [-4.444, 2.198, 9.885], [4.512, 4.84, 11.081], [0.269, 1.647, 11.138], [-0.166, 6.725, 11.209], [-3.073, 3.579, 11.218], [2.637, 2.999, 11.55], [1.242, 4.814, 12.699], [-5.378, 3.31, 12.81], [-1.742, 1.742, 12.818], [-2.282, 5.742, 12.873], [3.648, 4.794, 13.984], [0.678, 2.434, 13.965], [-3.111, 3.581, 14.13], [-0.095, 6.496, 14.125], [2.933, 2.68, 15.458], [-0.821, 4.174, 15.48], [-0.203, 0.206, 15.423], [-3.912, 1.37, 15.529], [0.644, 2.371, 16.821], [-3.164, 3.671, 16.868], [3.717, 4.872, 16.839], [-0.142, 6.407, 16.833], [-5.47, 3.29, 18.205], [-1.701, 1.791, 18.099], [-2.397, 5.845, 18.272], [1.436, 4.592, 18.244]]}, "structure_relaxed_in_r2scan": {"lattice_angstrom": [[6.152, 5.327, 0.0], [-7.689, 2.664, 0.0], [-0.109, -2.553, 34.294]], "species": ["Ir", "Ir", "Ir", "Ir", "Sn", "Sn", "Sn", "Sn", "Ir", "Ir", "Ir", "Si", "Si", "Si", "Si", "Si", "Si", "Si", "C", "C", "C", "C", "C", "C", "C", "Si", "Si", "Si", "Si", "Si", "Si", "Si", "C", "C", "C", "C", "C", "C", "C", "Si", "Si", "Si", "Si", "Si", "Si", "Si", "C", "C", "C", "C", "C", "C", "C", "Si", "Si", "Si", "Si", "Si", "Si", "Si", "C", "C", "C", "C", "C", "C", "C", "Si", "Si", "Si", "Si", "Si", "Si", "Si", "C", "C", "C", "C", "C", "C", "C", "Si", "Si", "Si", "Si", "Si", "Si", "Si", "C", "C", "C", "C", "C", "C", "C", "Si", "Si", "Si", "Si", "Si", "Si", "Si", "C", "C", "C", "C", "C", "C", "C", "Si", "Si", "Si", "Si", "Si", "Si", "Si", "C", "C", "C", "C", "C", "C", "C", "Si", "Si", "Si", "Si", "Si", "Si", "Si", "Ir", "Ir", "Ir", "Ir", "Ir", "Sn", "Sn", "Sn", "Sn", "Ir", "Ir", "Ir", "Ir", "Sn", "Sn", "Sn", "Sn", "Ir", "Ir", "Ir", "Ir", "Sn", "Sn", "Sn", "Sn"], "cartesian_positions_angstrom": [[-6.093, 3.616, -14.745], [0.6, 4.913, -14.727], [-2.977, 6.119, -14.659], [-2.19, 2.246, -14.571], [2.961, 5.251, -13.67], [-3.907, 3.952, -13.329], [0.166, 2.732, -13.335], [-0.722, 6.814, -13.346], [-1.532, 4.561, -12.4], [-1.538, 1.008, -11.935], [-6.165, 3.603, -11.914], [-2.942, 5.257, -10.486], [-0.152, 5.258, -10.476], [-1.546, 2.844, -10.477], [3.087, 5.36, -10.404], [-4.621, 2.661, -10.361], [1.548, 2.685, -10.325], [-1.564, 7.965, -10.289], [1.482, 6.177, -9.887], [3.136, 3.553, -9.89], [-3.109, 3.542, -9.716], [-1.547, 0.926, -9.735], [0.022, 3.545, -9.708], [-1.546, 6.231, -9.68], [-6.159, 3.552, -9.692], [1.518, 6.201, -7.925], [3.101, 3.558, -7.923], [-3.086, 3.546, -7.859], [-1.541, 0.913, -7.874], [0.006, 3.548, -7.853], [-1.542, 6.226, -7.834], [-6.155, 3.555, -7.832], [1.555, 4.438, -7.272], [-3.096, 1.766, -7.262], [4.608, 4.458, -7.248], [-4.616, 4.456, -7.251], [0.01, 7.103, -7.239], [-1.54, 4.437, -7.236], [-0.004, 1.775, -7.229], [-0.004, 1.776, -5.343], [1.546, 4.442, -5.364], [-4.614, 4.45, -5.354], [4.608, 4.445, -5.354], [-3.084, 1.771, -5.36], [-1.539, 4.438, -5.349], [0.007, 7.101, -5.348], [-6.15, 3.553, -4.72], [3.076, 3.555, -4.719], [-3.079, 3.55, -4.724], [-1.54, 6.218, -4.722], [-1.543, 0.891, -4.719], [0.004, 3.555, -4.723], [1.538, 6.212, -4.719], [-6.152, 3.552, -2.832], [3.076, 3.552, -2.832], [-3.076, 3.552, -2.832], [-1.538, 6.215, -2.832], [-1.538, 0.888, -2.832], [0.0, 3.552, -2.832], [1.538, 6.215, -2.832], [-4.614, 2.664, -2.209], [-3.076, 5.327, -2.209], [-1.538, 2.664, -2.209], [0.0, 5.327, -2.209], [0.0, 0.0, -2.209], [1.538, 2.664, -2.209], [3.076, 5.327, -2.209], [-4.614, 2.664, -0.315], [-3.076, 5.327, -0.315], [-1.538, 2.664, -0.315], [0.0, 5.327, -0.315], [0.0, 0.0, -0.315], [1.538, 2.664, -0.315], [3.076, 5.327, -0.315], [-6.152, 3.552, 0.315], [3.076, 3.552, 0.315], [-3.076, 3.552, 0.315], [-1.538, 6.215, 0.315], [-1.538, 0.888, 0.315], [0.0, 3.552, 0.315], [1.538, 6.215, 0.315], [-6.152, 3.552, 2.203], [3.076, 3.552, 2.203], [-3.076, 3.552, 2.203], [-1.538, 6.215, 2.203], [-1.538, 0.888, 2.203], [0.0, 3.552, 2.203], [1.538, 6.215, 2.203], [0.0, 1.776, 2.826], [1.538, 4.44, 2.826], [-4.614, 4.44, 2.826], [4.614, 4.44, 2.826], [-3.076, 1.776, 2.826], [-1.538, 4.44, 2.826], [0.0, 7.103, 2.826], [0.008, 1.769, 4.721], [1.541, 4.439, 4.712], [-4.606, 4.431, 4.73], [4.612, 4.445, 4.72], [-3.069, 1.786, 4.727], [-1.549, 4.436, 4.727], [-0.007, 7.106, 4.721], [-6.14, 3.551, 5.374], [3.08, 3.544, 5.336], [-3.075, 3.551, 5.407], [-1.554, 6.211, 5.351], [-1.531, 0.898, 5.36], [-0.002, 3.544, 5.323], [1.537, 6.224, 5.312], [1.532, 6.228, 7.179], [-0.006, 3.547, 7.19], [3.08, 3.559, 7.214], [-1.555, 6.204, 7.241], [-1.533, 0.902, 7.261], [-6.124, 3.548, 7.285], [-3.081, 3.54, 7.347], [-0.0, 5.326, 7.761], [3.066, 5.327, 7.769], [-7.676, 2.652, 7.828], [1.544, 2.688, 7.845], [-1.508, 2.671, 7.94], [-3.104, 5.345, 7.953], [-4.62, 2.625, 7.95], [0.195, 5.132, 9.606], [2.785, 5.423, 9.611], [-1.486, 7.924, 9.658], [1.371, 3.057, 9.682], [-3.271, 5.443, 9.872], [-1.288, 2.897, 9.86], [-4.472, 2.216, 9.876], [4.457, 4.858, 11.054], [0.274, 1.637, 11.127], [-0.208, 6.721, 11.179], [-3.064, 3.572, 11.206], [2.618, 2.975, 11.618], [1.241, 4.823, 12.746], [-5.348, 3.231, 12.792], [-1.722, 1.772, 12.841], [-2.33, 5.764, 12.877], [3.66, 4.853, 14.025], [0.713, 2.363, 13.942], [-3.107, 3.603, 14.126], [-0.143, 6.476, 14.131], [2.948, 2.707, 15.447], [-0.791, 4.135, 15.481], [-0.183, 0.201, 15.448], [-3.934, 1.385, 15.528], [0.679, 2.347, 16.82], [-3.174, 3.686, 16.857], [3.714, 4.89, 16.852], [-0.14, 6.389, 16.833], [-5.475, 3.267, 18.21], [-1.696, 1.804, 18.081], [-2.401, 5.858, 18.266], [1.433, 4.582, 18.228]]}}], "notes_on_the_results": {"notes": ["the search could add or remove atoms at the chemical potentials given, as if from a reservoir, and the interface energy includes what that gained; had the two crystals been their only source, with pure elements left over, the same cells would give 1.65 J/m², or less if those elements reacted in turn"]}, "run_times": ["structure search with the learned potential PET-MAD (155 atoms): 1,046 s on 16 vCPUs (AMD EPYC).", "r²SCAN relaxation in our DFT code (155 atoms): 99 s on 16 vCPUs (AMD EPYC).", "r²SCAN single point in our DFT code (155 atoms): 747 s on 16 vCPUs (Intel Xeon)."]}